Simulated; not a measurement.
{"material": "amorphous SiO₂/largely crystalline HfO₂ with an oxide layer of 75% Al and 25% Pb", "family": "dipole layers between amorphous silica and largely crystalline hafnia", "design": {"dopant": "Pb", "codopant": "Al", "share": 75}, "added_cations_1e14_per_cm2": {"Al": 5.44, "Pb": 1.81}, "method": "Learned potentials made this structure. NEP89 quenched the two films, and PET-MAD relaxed them, and then, with every mass set to 25 u, melted the middle of the stack at 5000 K, held it at 3200 K for 4.5 ps, cooled it to 1400 K in 9 ps and then to 100 K, and relaxed it. r²SCAN in our DFT code at 500 eV (PAW, Γ point, dipole correction) then relaxed it for up to 12 steps, towards 0.12 eV/Å. Atoms tagged 0 stayed where the potentials put them, and those tagged 2 moved as one body. The undoped stacks' and crystalline oxides' values were calculated beforehand in our DFT code, with the same PAW files. A threshold shift is the vacuum step of a blank, which is the same stack with a layer of HfO₂, less this stack's.", "check_against_measurements": {"summary": "This method missed its check against measured shifts twice. At first, against the stack with no layer, only three of La, Al, Y, Mg and Sc had the right sign, where four were asked. The blank was brought in after that, and Ti, Ta, Sr and three lanthanides were tried, the last with Y standing in for them in the melt. Differences between layers were then 0.32 V off (root mean square), where 0.25 was allowed and predicting no change gives 0.44. Against the blank, ten of the 11 shifts were too negative, and two of the three measured as positive weren't reproduced. The most negative shift was about twice the largest reported for it, and for the four new elements with negative measured shifts, differences were no better than predicting none. So the check supports a large change's direction, and not its size. Most measured doses are unknown, and two values are inferred from abstracts. The other elements, and the gap, thickness and energy, are unchecked.", "properties": {"threshold shift": {"bar": "missed, with differences between layers 0.32 V off, where 0.25 was allowed and predicting no change gives 0.44, and two of three measured positive shifts not reproduced", "least_change_taken_as_resolved": "0.75 V"}}}, "limits": "There is no silicon channel, gate metal or fixed charge, and the layer was put at the interface by hand. The potentials have no explicit long-range electrostatics. PET-MAD's energies favour large dipoles more than r²SCAN's do, so it probably exaggerates differences between layers. The slab's free faces can set its gap. The melt's height is fixed by an assumed volume for each oxide, which the added thickness mostly repeats.", "zero_of_the_shifts": "The blank only adds HfO₂ to HfO₂, which should shift nothing, yet its vacuum step lies 0.26 ± 0.05 V from that of the stack with no layer, for an unknown cause. So the zero of these shifts is unsure by about that much, and those from the blank were mostly more negative than the measured ones. This layer's mean shift is negative from the blank and positive from the stack with no layer, so the calculation doesn't show which way it moves a threshold.", "cells": 128, "threshold_shift_V": {"mean": -0.208, "standard_error": 0.081}, "added_thickness_angstrom": {"mean": 2.216, "standard_error": 0.021}, "slab_gap_r2SCAN_plus_HSE06_opening_eV": {"mean": 4.76, "standard_error": 0.073}, "energy_per_cation_from_crystalline_oxide_eV": {"mean": 0.149, "standard_error": 0.029}, "single_cells_shifts_V": [-0.91, 0.31, -1.54, 0.95, 0.13, 0.16, 0.71, -0.54, -0.21, -0.82, -1.28, -0.23, -1.72, 0.08, -0.7, 0.32, -0.58, -0.53, 1.4, -2.04, -0.56, -0.75, 0.09, -0.05, 0.52, -0.63, -0.51, -0.2, -0.22, 0.13, 0.09, -1.59, -1.94, -0.27, 0.2, -1.15, -1.1, -0.05, -0.08, -1.68, -0.35, -0.63, 0.09, 0.36, -1.7, 1.86, 1.18, 1.6, -0.8, 1.61, -0.15, 0.56, -2.28, 0.98, 0.61, 0.74, 0.83, 1.22, -0.18, -0.27, -0.64, -1.66, 0.35, 0.53, 0.73, -0.69, 0.23, -0.95, -0.31, 0.71, -1.32, 1.42, 1.68, -0.45, 0.01, -0.06, -0.57, 0.16, 0.36, -0.66, -0.45, 0.39, -1.61, 0.25, -0.39, -0.79, -1.56, 0.51, 0.42, -0.83, -1.26, -2.54, 0.43, -1.28, 0.95, 0.51, 0.11, -0.95, -0.75, -0.95, -0.62, -2.78, 0.13, -2.15, 1.6, -0.89, -0.42, -0.12, 0.33, -0.33, 0.51, -0.23, -0.14, 0.12, -0.28, 0.08, -0.65, 0.25, -0.12, 0.86, 0.39, -0.47, 1.06, -0.84, -0.52, -0.17, 1.0, 0.22], "report": "Means over 128 cells, each ± its standard error. Learned potentials melted, quenched and relaxed them, and r²SCAN relaxed their middles further.\nThreshold shift from the blank: −0.21 ± 0.08 V. Single cells scatter by 0.91 V, with quartiles of −0.71, −0.17 and +0.36 V.\nThat is a dipole of −0.08 ± 0.03 D for each added cation, counted positive where the hafnia's side is positive.\nFrom the stack with no layer, the shift would be +0.06 ± 0.08 V. The check against measurements didn't settle which zero is better. The two zeros give opposite signs here.\nFormal ionic charges on the same atoms, with no electronic screening, would give −1.36 ± 0.31 V from the blank.\nIn 4 of the cells, HSE06 at fixed atoms moves the shift by −0.03 ± 0.02 V. That isn't included.\nMeasured with Al alone, in other stacks: +40 mV for each 10¹⁴/cm² (Suarez-Segovia et al., IEEE Electron Device Letters), and +0.12 V for 0.56 nm of its oxide (Zheng et al., IEEE Transactions on Electron Devices, 2022).\nNo measured shift was compared for Pb.\nAl: effective coordination number 4.1, with Al–O bonds of 1.79 Å. Of its oxygens, 39% also bind Si and 58% Hf. Its depths have a standard deviation of 1.8 Å.\nPb: effective coordination number 3.6, with Pb–O bonds of 2.38 Å. Of its oxygens, 44% also bind Si and 56% Hf. Its depths have a standard deviation of 1.8 Å.\nAgainst the stack with no layer, Si–O–Si bridges change by −1.7 ± 0.2 a cell, and oxygens on just one Si by +3.5 ± 0.4. Against the blank, whose HfO₂ itself opens about two bridges, they change by +0.3 ± 0.2 and −0.6 ± 0.4.\nThickness added to the stack with no layer: +2.22 ± 0.02 Å. The melt was held 2.21 Å taller, by an assumed 30.5 Å³ for each added cation with its oxygen, so this thickness mostly repeats an input.\nGap of the whole slab: 4.76 ± 0.07 eV, against 5.09 in the blank. It is r²SCAN's mean of 3.76 eV, plus the 1.00 eV that HSE06 adds in 4 of the cells.\nIn r²SCAN the highest filled state lies 92% on O, with 23% in the two unmelted outer layers. In r²SCAN the lowest empty state lies 42% on O, 31% on Hf, 22% on Pb, with 44% in the two unmelted outer layers. A state's shares are as our DFT code divides it among the atoms, and another division would give other shares.\nEnergy to take in a cation from Al₂O₃ (space group 167, relaxed in r²SCAN in VASP) and PbO (space group 129, relaxed in r²SCAN in VASP): +0.15 ± 0.03 eV. It includes what the fast quench leaves in the glass.\nr²SCAN's root mean square force on the melted atoms was 0.18 eV/Å before it relaxed them. The largest force left in a cell has a median of 0.10 eV/Å, and is at most 2.08.", "run_times": ["melt and quench of 2 cells with the learned potential PET-MAD, 64 runs (163 atoms): 2,264 to 5,360 s each on 4 vCPUs (AMD EPYC, Intel Xeon).", "r²SCAN relaxation in our DFT code, 128 runs (163 atoms): 98 to 851 s each on 16 vCPUs (AMD EPYC, Intel Xeon).", "HSE06 single point in our DFT code, 4 runs (163 atoms): 408 to 839 s each on 16 vCPUs (AMD EPYC, Intel Xeon)."]}